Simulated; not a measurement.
{"formula": "Cr0.5Ti0.5N", "space_group": "Fm-3m", "property": "random alloy", "of": {"alloy": "Cr1-xTixN", "x": 0.5}, "method": {"name": "r²SCAN on a special quasirandom cell of 64 atoms, at 0 K and without the entropy of mixing", "program": "The DFT code, and icet 4.0 for the arrangement", "known_error": "We have no test on such alloys, and in our tests on eight alloys of two metals, the mixing energy missed the measured or fitted one by 17 meV per atom on average, and by 48 in Cu–Au."}, "notes": ["The cell's spins were started in the antiferromagnetic order that was found for CrN. No other start was tried, so a lower state may exist, and a real alloy's spins may be disordered. The mixing energy is taken from each end member's own lowest state, which for TiN has no moments.", "In our tests on metals, r²SCAN made strong magnets' moments 14% too large on average, and gave moments to many that have no magnetic order, which can also shift a mixing energy.", "Without a U, r²SCAN's gap in a compound with moments on an open d shell can be several times too narrow, or missing.", "The distances are means over each shared site's 6 nearest atoms."], "values": {"mixing_energy_meV_per_atom": 51.1, "interaction_parameter_eV_per_shared_site": 0.409, "formation_energy_eV_per_atom": -1.351, "net_spin_moment_μB_per_atom": null, "mean_sizes_of_spin_moments_in_atomic_spheres_μB": {"Cr": 2.28, "Ti": 0.17}, "density_g_per_cm3": 5.76, "volume_Å3_per_atom": 9.22, "volume_above_vegards_law_percent": 0.5, "mean_nearest_neighbour_distances_Å": {"Cr–N": 2.09, "Ti–N": 2.11}}, "structure": {"cell": {"a": 4.195}, "sites": [[{"Cr": 0.5, "Ti": 0.5}, "4a", 0, 0, 0], ["N", "4b", 0.5, 0.5, 0.5]], "relaxed_in": "r²SCAN", "starting_structure": "one between the relaxed CrN and TiN, both begun in the structure of CrN, which is a measured one from the Crystallography Open Database"}, "ground_state": {"method": "r²SCAN", "program": "dft", "energy_above_hull_meV_per_atom": 51}, "notes_on_the_results": {"notes": ["The cell has no gap in r²SCAN, so HSE06 wasn't run.", "The mixing energy takes the end members on the cell's own k-points, and would be 50.8 meV per atom with them on their usual meshes. In our tests on small cells of metals, the k-points left errors of up to 4 meV per atom in the mixing energy.", "The cell's net moment of 0.10 μB per atom doesn't count as a value, since it depends on how this one arrangement shares the atoms between the two directions of spin.", "The structure is the supercell's average, in CrN's symmetry, and the atoms lie up to 0.07 Å from its sites. A learned potential took the relaxation's first steps, and DFT finished it.", "The formation energy is relative to antiferromagnetic bcc Cr, ω-Ti (lower in r²SCAN than its usual form) and N₂ molecules.", "Another structure of this formula, one from the Materials Project in space group R-3m, lies 22 meV per atom below the crystal. That structure has a formation energy of −1.373 eV per atom and 9.2 Å³ per atom, and is listed with 4 atoms in its primitive cell. On its own mesh of k-points, that structure's gap is zero in r²SCAN (a full calculation may find another magnetic order, and a gap that differs by about 1 eV)."]}, "run_times": {"this_property": ["r²SCAN single point, 13 runs: from 2 s (2 atoms, 8×8×8 k-mesh, spin-polarised) to 16 s (8 atoms, 1,024 k-points, spin-polarised, light settings) on 4 vCPUs, summing to 96 s.", "r²SCAN single point, 2 runs (8 atoms, 1,024 k-points, spin-polarised, light settings): 7 to 9 s each on 16 vCPUs (AMD EPYC).", "r²SCAN relaxation, 6 runs (spin-polarised): from 5 s (2 atoms, 17×17×17 k-mesh, 6 steps) to 13 s (8 atoms, 256 k-points, 7 steps) on 4 vCPUs, summing to 53 s.", "r²SCAN relaxation, 2 runs (8 atoms, spin-polarised): 6 s (270 k-points, 8 steps) and 8 s (486 k-points, 7 steps) on 16 vCPUs.", "r²SCAN single point with band energies, 3 runs (8 atoms, 864 k-points, spin-polarised): from 8 s (bands at 10 k-points) to 17 s (bands at 301 k-points) on 4 vCPUs, summing to 38 s.", "The learned potential PET-MAD, first guess at the structure, which DFT may not use (2 atoms): 12 s on 4 vCPUs (AMD EPYC).", "r²SCAN single point, 6 runs (2 atoms): from 2 s (432 k-points, spin-polarised) to 4 s (4,608 k-points) on 4 vCPUs (AMD EPYC), summing to 18 s.", "r²SCAN single point, 2 runs (spin-polarised): 6 s (8 atoms, 1,152 k-points) and 2.6 min (64 atoms, 144 k-points) on 16 vCPUs (AMD EPYC).", "r²SCAN relaxation, 5 runs (2 atoms): from 4 s (12×12×12 k-mesh, spin-polarised, 2 steps) to 6 s (22×22×22 k-mesh, 4 steps) on 4 vCPUs (AMD EPYC), summing to 26 s.", "r²SCAN relaxation (64 atoms, 90 k-points, spin-polarised, 7 steps): 5.0 min on 16 vCPUs (AMD EPYC).", "r²SCAN single point with band energies (2 atoms, 13×13×13 k-mesh, bands at 332 k-points): 3 s on 4 vCPUs (AMD EPYC).", "The learned potential PET-OMat, relaxations of the shaken end members, with the choice of their supercell (64 atoms): 18 s on 4 vCPUs (AMD EPYC).", "icet and the learned potential PET-OMat, search for a special quasirandom structure, and its relaxation to start DFT from (64 atoms): 26 s on 4 vCPUs (AMD EPYC).", "Together these used 2.5 vCPU-hours.", "Its runs, timed or not, include those on its pure end members."]}}